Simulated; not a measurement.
{"formula": "CeMgPd2As2", "space_group": "P-3m1", "property": "band gap", "method": {"name": "HSE06, without phonons or spin–orbit coupling", "program": "dft", "known_error": "In our tests HSE06 closed several narrow gaps, of up to 0.3 eV, and an optical one of 0.75 eV. A zero can also be false where the real crystal has a lower symmetry."}, "notes": ["The remaining notes are on the crystal's structure and ground state.", "r²SCAN leaves the 4f electron of trivalent Ce at the Fermi level, which can make an insulator a metal. A partly filled 4f shell has several states in r²SCAN, and a calculation can end in one that is up to 0.1 eV per atom above the lowest.", "r²SCAN can give a metal moments that are too large, or that the real one lacks, and can choose the wrong order."], "caution": "Some of these results are doubtful; see the notes after them.", "values": {"band_gap_eV": 0.0, "sizes_of_the_largest_moments_within_atomic_spheres_μB": {"Ce": 0.97}}, "structure": {"cell": {"a": 4.301, "c": 7.057}, "sites": [["Ce", "1a", 0, 0, 0], ["Mg", "1b", 0, 0, 0.5], ["Pd", "2d", "1/3", "2/3", 0.3274], ["As", "2d", "1/3", "2/3", 0.7501]], "relaxed_in": "r²SCAN", "starting_structure": "a calculated one from the Alexandria database"}, "ground_state": {"method": "r²SCAN", "program": "dft", "energy_above_hull_meV_per_atom": 0, "band_gap_eV": 0.0, "magnetic_order": "antiferromagnetic"}, "notes_on_the_results": {"notes": ["HSE06's state is the lower of two that were found with the d or f orbitals filled differently, by 4 meV per atom."]}, "run_times": {"this_property": ["HSE06 single point with band energies, 2 runs (12 atoms, 72 k-points, bands at 9 k-points, spin-polarised): 19 to 38 min each on 16 vCPUs.", "PBEsol+U single point, 2 runs (12 atoms, 12 k-points, spin-polarised): 13 to 33 s each on 4 vCPUs (Intel Xeon).", "PBEsol+U search for the lowest filling of the orbitals (12 atoms, 12 k-points, spin-polarised, light settings): 81 s on 4 vCPUs (Intel Xeon).", "Together these used 15 vCPU-hours."]}}